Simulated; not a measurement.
{"formula": "K3Sr2NpO6", "space_group": "C2/m", "property": "relaxed structure and formation energy", "method": {"name": "r²SCAN", "program": "dft", "known_error": "On compounds of Pa to Cm in our tests, with or without rVV10, it missed over 50 measured formation enthalpies by 0.07 to 0.08 eV per atom and 147 volumes by 2.2% on average."}, "notes": ["A learned potential took the relaxation's first steps, and DFT finished it. No distortion of lower symmetry was looked for, except any that an order of spins or orbitals brings, so the crystal may be unstable against one.", "The values with spin–orbit coupling rest on a further run, with no atom moved and the spins started along c. All the others leave it out. With Pa to Cm we haven't tested the coupling's effect on the formation energy against measurement, and it can differ much between functionals and between programs.", "The hull is built from a list of measured and predicted phases of these elements, in the same method. Most of those were relaxed by a learned potential and then loosely by DFT, which in a few left the potential's cell as it was.", "In our tests the cohesive energies of Th to Cm missed by up to 1 eV per atom.", "A label such as K1 counts that element's sites, in the structure's order.", "The formation energy is relative to bcc K, fcc Sr (ferromagnetic in r²SCAN, unlike the real metal; the moments lower that metal by about 8 meV per Sr atom), α-Np and O₂ molecules.", "Our list of phases has no other structure of this formula, so none was compared.", "A partly filled 5f shell has several states in r²SCAN, and a calculation can end in one that is up to 0.1 eV per atom above the lowest, with another gap and another ranking of the magnetic orders.", "The moments on neptunium are the spins alone, without the orbital moment, which opposes the spin and is usually as large or larger. The real moments on neptunium, and their order, may be quite different, or they may vanish.", "Neptunium has no stable isotope, so this crystal is radioactive.", "With spin–orbit coupling a gap in r²SCAN is usually too narrow, so it needn't be nearer the real one than the gap without.", "r²SCAN can choose the wrong magnetic order, or give one to a crystal that really has none."], "caution": "Some of these results are doubtful; see the notes after them.", "structure": {"cell": {"a": 6.284, "b": 10.835, "c": 6.516, "beta": 108.7}, "sites": [["K", "2a", 0, 0, 0], ["K", "4g", 0, 0.3332, 0], ["Sr", "4h", 0, 0.1669, 0.5], ["Np", "2d", 0, 0.5, 0.5], ["O", "4i", 0.2736, 0, 0.6906], ["O", "8j", 0.2117, 0.3549, 0.6942]], "relaxed_in": "r²SCAN", "before_relaxation": {"source": "a calculated one from the Alexandria database", "space_group": "C2/m", "cell": {"a": 6.318, "b": 10.943, "c": 6.606, "beta": 108.79}, "sites": [["K", "2a", 0, 0, 0], ["K", "4g", 0, 0.3348, 0], ["Sr", "4h", 0, 0.167, 0.5], ["Np", "2d", 0, 0.5, 0.5], ["O", "4i", 0.2751, 0, 0.6898], ["O", "8j", 0.2094, 0.355, 0.6929]]}}, "values": {"formation_energy_eV_per_atom": -2.673, "energy_above_hull_meV_per_atom": 0, "cohesive_energy_eV_per_atom": 4.97, "band_gap_eV": 1.14, "gap_is_direct": false, "least_direct_gap_eV": 1.21, "density_g_per_cm3": 4.94, "volume_Å3_per_atom": 17.51, "magnetic_order": "ferromagnetic", "kind_of_order_is_decided_in_this_method": false, "net_moment_μB_per_formula_unit": 2.0, "formation_energy_with_spin_orbit_eV_per_atom": -2.687, "band_gap_with_spin_orbit_eV": 0.99, "dimensions_of_bonding": 3, "is_polar": false, "nearest_neighbours_Å": {"Np–O": 2.17, "Sr–O": 2.53, "K–O": 2.72}, "neighbours": {"K1": "6 O (4 at 2.72 and 2 at 3.04 Å) [KO₆ octahedron, uneven bonds, angles 71 to 109°]", "K2": "6 O (4 at 2.74 and 2 at 3.02 Å) [KO₆ octahedron, uneven bonds, angles 71 to 103°]", "Sr": "6 O (4 at 2.53 and 2 at 2.54 Å) [SrO₆ octahedron, angles 72 to 100°]", "Np": "6 O (2 at 2.17 and 4 at 2.18 Å) [NpO₆ octahedron, angles 87 to 93°]", "O1": "1 Np at 2.17 Å, 2 Sr at 2.53 Å and 3 K (2 at 2.74 and 1 at 3.04 Å)", "O2": "1 Np at 2.18 Å, 2 Sr at 2.53 and 2.54 Å and 3 K (1 at 2.72, 1 at 2.74 and 1 at 3.02 Å)"}, "shortest_distances_of_other_pairs_Å": {"Sr–Np": 3.61, "K–K": 3.61, "Sr–Sr": 3.62, "K–Sr": 3.72, "K–Np": 3.73}, "lowest_mixture_of_other_formulas": [{"formula": "K3NpO4", "space_group": "P2/c", "share_of_atoms": 0.667, "formation_energy_eV_per_atom": -2.47, "structure_is_from": "Alexandria"}, {"formula": "SrO", "space_group": "Fm-3m", "share_of_atoms": 0.333, "formation_energy_eV_per_atom": -2.976, "structure_is_from": "the Materials Project"}], "energy_above_that_mixture_meV_per_atom": -34}, "notes_on_the_results": {"notes": ["The lowest orders that were compared lie within 1 meV per magnetic atom of each other, so in this method the crystal would order only below about 10 K, if at all, unless other pairs of spins couple more strongly.", "Through its 6 O, Sr shares edges with 3 Sr and 3 Np. Through its 6 O, Np shares edges with 6 Sr. That count leaves out K.", "The relaxed crystal is itself among the listed phases, one from Alexandria.", "The magnetic order is undecided, since the lowest states are too close to rank with confidence.", "The band gap is indirect, from a point near k = (0.54, 0, −0.45) to the zone-boundary point k = (0, 0, 0.5). Both edges of the gap belong to the majority spin. The least direct gap within one spin lies at the zone-boundary point k = (0, 0, 0.5). r²SCAN puts the filled 5f levels of neptunium too high and the empty ones too low, so the real gap may be much wider than r²SCAN's, as it was by 1.5 to 2 eV in our tests of three dioxides. Here k is in the reciprocal axes of the conventional cell."]}, "run_times": {"relaxation_and_ground_state": ["The learned potential PET-OMat, first guess at the structure, which DFT may not use (12 atoms): 7 s on 4 vCPUs (Intel Xeon).", "r²SCAN single point, 7 runs: from 15 s (12 atoms, 45 k-points, light settings) to 2.7 min (24 atoms, 24 k-points, spin-polarised, light settings) on 4 vCPUs, summing to 6.3 min.", "r²SCAN single point, 13 runs (spin-polarised): from 13 s (24 atoms, 30 k-points, light settings) to 91 s (24 atoms, 24 k-points, light settings) on 16 vCPUs, summing to 9.8 min.", "r²SCAN relaxation (12 atoms, 45 k-points, spin-polarised, 6 steps): 37 s on 16 vCPUs (AMD EPYC).", "r²SCAN single point with band energies, 2 runs (12 atoms, 192 k-points, spin-polarised): 26 s (bands at 84 k-points) and 32 s (bands at 16 k-points) on 16 vCPUs.", "r²SCAN single point with band energies (12 atoms, 30 k-points, bands at 17 k-points, spin-polarised): 20 s on 4 vCPUs (AMD EPYC).", "r²SCAN+SOC single point with band energies, 2 runs (12 atoms, 30 k-points): 36 s (bands at 17 k-points) and 3.0 min (with a search for the band edges over many further k-points) on 16 vCPUs.", "Together these used 4.5 vCPU-hours."]}}